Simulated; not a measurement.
{"formula": "MnIr2Te6", "space_group": "C2/m", "property": "magnetic ground state among collinear orders", "method": {"name": "r²SCAN", "program": "dft", "known_error": "On metals of V to Ni other than oxides and halides in our tests, it told rightly whether a magnet has a net moment or is an antiferromagnet in 82 of 96, made strong magnets' net moments 14% too large on average, and gave moments to 13 of 22 that have no magnetic order. Its competing phases and elements may have used any of our builds. Put on one zero, their energies agreed within 0.13 meV per atom in nine of ten, but about one magnetic run in fifty ended in another state."}, "notes": ["The moments are spins alone, and a site's is that within a sphere whose radius is about 0.4 of its atom's shortest bond.", "A label such as Te1 counts that element's sites, in the structure's order.", "The values with spin–orbit coupling rest on a further run, with no atom moved and the spins started along c. All the others leave it out.", "The polarisation is averaged over about 0.1 eV.", "Moments that are too large can reverse the polarisation's sign, as they do in iron.", "In our tests r²SCAN made most magnetic metals' net moments too large, a few by over half. A weak moment can be several times too large, and even a large one may not be real."], "caution": "Some of these results are doubtful; see the notes after them.", "structure": {"cell": {"a": 20.125, "b": 4.025, "c": 5.591, "beta": 90.53}, "sites": [["Mn", "2a", 0, 0, 0], ["Ir", "4i", 0.3387, 0, 0.517], ["Te", "4i", 0.121, 0, 0.2091], ["Te", "4i", 0.2178, 0, 0.7271], ["Te", "4i", 0.4532, 0, 0.2894]], "relaxed_in": "r²SCAN", "starting_structure": "a calculated one from the Open Quantum Materials Database"}, "values": {"magnetic_order": "ferromagnetic", "kind_of_order_is_decided_in_this_method": true, "net_moment_μB_per_formula_unit": 3.04, "magnetisation_T": 0.16, "site_moments_μB": {"Mn": 3.7, "Ir": -0.05, "Te1": -0.07, "Te3": -0.11}, "spin_polarisation_at_fermi_level_percent": 9, "with_spin_orbit": {"sizes_of_spin_moments_μB": {"Mn": 3.71}, "net_spin_moment_μB_per_formula_unit": 3.08}, "without_it_on_the_same_k_points": {"sizes_of_spin_moments_μB": {"Mn": 3.7}, "net_spin_moment_μB_per_formula_unit": 3.03}, "list_of_orders": [{"order": "parallel spins", "energy_meV_per_magnetic_atom": 0}, {"order": "spins opposed in none of the Mn–Mn pairs at 4.03 Å, none at 5.59 Å and half at 10.26 Å", "energy_meV_per_magnetic_atom": 12.1}, {"order": "spins opposed in none of the Mn–Mn pairs at 4.03 Å, none at 5.59 Å and all at 10.26 Å", "energy_meV_per_magnetic_atom": 18.9}, {"order": "spins opposed in none of the Mn–Mn pairs at 4.03 Å, all at 5.59 Å and all at 10.26 Å", "energy_meV_per_magnetic_atom": 69}, {"order": "spins opposed in all of the Mn–Mn pairs at 4.03 Å, all at 5.59 Å and half at 10.26 Å", "energy_meV_per_magnetic_atom": 128}]}, "ground_state": {"method": "r²SCAN", "program": "dft", "energy_above_hull_meV_per_atom": 60}, "notes_on_the_results": {"notes": ["By their coarse meshes of k-points, the list's energies can be several meV off.", "This is the lowest state found from seven collinear starts. The list's distances and energies, per Mn, are from rougher runs with fewer k-points, on the structure relaxed from parallel spins. With the two compared states relaxed and with the full k-points, the best other state of short period (spins opposed in none of the pairs at 4.03 Å, none at 5.59 Å and all at 10.26 Å) lies 13.7 meV per Mn higher. An order that turns over less often, as with two layers up and two down, or unevenly, as with one spin in four, lies closer to parallel spins, at +7.5 meV per Mn with the full k-points, but isn't counted as the best other state. The list leaves out further states, from +71 up."]}}